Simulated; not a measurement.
{"formula": "Rb2MnNp2S6", "space_group": "C2/m", "property": "band gap", "method": {"name": "HSE06, without phonons or spin–orbit coupling", "program": "dft", "known_error": "We have no test on such magnets, and in our tests on four magnetic dioxides of actinides HSE06 missed the measured gap by 0.3 eV on average."}, "notes": ["Whether the gap is direct is judged in the zone of the magnetic cell, which is twice as large as the crystal's primitive cell and folds its bands.", "Spin–orbit coupling, which is left out, splits a partly filled f shell, and may change this gap markedly.", "The remaining notes are on the crystal's structure and ground state.", "A partly filled 5f shell has several states in r²SCAN, and a calculation can end in one that is up to 0.1 eV per atom above the lowest, with another gap and another ranking of the magnetic orders.", "The ground state's moments on neptunium are the spins alone, without the orbital moments that spin–orbit coupling brings. The real moments on neptunium, and their order, may be quite different, or they may vanish.", "r²SCAN puts the filled 5f levels of neptunium too high and the empty ones too low, so the real gap may be much wider than r²SCAN's.", "r²SCAN+rVV10 can choose the wrong magnetic order, or give one to a crystal that really has none."], "structure": {"cell": {"a": 6.809, "b": 11.775, "c": 8.071, "beta": 105.98}, "sites": [["Rb", "4g", 0, 0.1642, 0], ["Mn", "2c", 0, 0, 0.5], ["Np", "4h", 0, 0.3337, 0.5], ["S", "4i", 0.2644, 0, 0.316], ["S", "8j", 0.2265, 0.1656, 0.6867]], "relaxed_in": "r²SCAN+rVV10", "starting_structure": "a calculated one from the Alexandria database"}, "values": {"band_gap_eV": 2.17, "gap_type": "indirect", "least_direct_gap_eV": 2.21, "band_gap_with_spin_orbit_eV": null}, "ground_state": {"method": "r²SCAN+rVV10", "program": "dft", "energy_above_hull_meV_per_atom": 34, "band_gap_eV": 1.0, "band_gap_with_spin_orbit_eV": 0.9, "magnetic_order": "antiferromagnetic"}, "notes_on_the_results": {"notes": ["HSE06 with spin–orbit coupling isn't set up here for magnets. The change that the coupling makes in r²SCAN+rVV10 would leave a gap of 2.07 eV, but what it does to this partly filled shell there needn't hold in HSE06."]}, "run_times": {"this_property": ["HSE06 single point with band energies, 2 runs (22 atoms, 18 k-points, bands at 7 k-points, spin-polarised): 19 to 29 min each on 32 vCPUs (Intel Xeon).", "PBEsol+U single point, 2 runs (22 atoms, 6 k-points, spin-polarised): 20 s to 5.9 min each on 4 vCPUs (Intel Xeon).", "PBEsol+U search for the lowest filling of the orbitals (22 atoms, 6 k-points, spin-polarised, light settings): 4.0 min on 4 vCPUs (Intel Xeon).", "Together these used 26 vCPU-hours."]}}